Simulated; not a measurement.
{"step": "Ge–H + H in a bond of the channel → bare Ge + H₂, in a cell of charge −1", "site": "a dangling bond on Ge, backed by three Ge", "place": "0.6 Å into the Ge from interface 2, the lower (001) face of Ge under Al₂O₃", "stack": "Al₂O₃ on Ge(001)", "series": ["H that takes the H off one passivated site (at H116, a dangling bond on Ge, backed by three Ge) in a stack of Al₂O₃ on Ge(001), by that H", "the step X–H + H in a bond of the channel → bare X + H₂, in a cell of charge −1 (X is the site's own atom), at the dangling bonds in a stack of Al₂O₃ on Ge(001)"], "model": "The clean cell has 242 atoms and is 11.4 × 11.4 Å in the plane. It repeats 17 Å of Ge and 13 Å of amorphous Al₂O₃, with no vacuum. The cell is a periodic stack of 17 Å of Ge(001), at its own r²SCAN lattice in the plane, and 13 Å of amorphous Al₂O₃, of about 3.1 g/cm³. The channel's two faces have 25 Ge–O and 4 Ge–H bonds, and 2 Ge–Ge between their own atoms. The film has just enough oxygen to close every shell. The learned potentials NEP89 and PET-MAD melted the film and cooled it over about 140 ps, with restraints that kept the faces' chosen bonds, the layers and a small dipole, and kept it from crystallising. It was chosen from several such quenches for a clean gap and a weak field in the channel, in r²SCAN. r²SCAN made and undid 12 defects in it, to let it settle, and relaxed its atoms and its period. A real interface has many local structures, and this is only one model. ", "method": "Plane-wave PAW DFT in our DFT code, with waves that fade out about a cutoff of 510 eV and end at 561, the one k-point (¼, ¼, ¼) and 0.01 eV of Gaussian smearing. A model of springs sketched routes for this step, with its possible partners and the sides from which they meet. A learned potential followed those, and proposed 3 routes. The meta-GGA r²SCAN took a single point at each one's top, and relaxed the ends of each, with all atoms free in a fixed lattice. It ran a climbing-image nudged elastic band of five inner images on 3 of them, and the one with about the lowest top is given, with a preference for the named bonds and for low ends. The screened hybrid HSE06 then relaxed that route's ends and band again. The values in the double range-separated hybrid HISS are single points on HSE06's structures. A charge's periodic images are removed by this study's own solution of Komsa and Pasquarello's model for layered dielectrics. A band edge is the bulk's in the same functional, lined up by the potential in its layer. Every functional's start, top and end were solved with a search for lower electronic states. This is one step at one site of one model, and another mechanism can be lower. The energies have no vibrations, tunnelling or temperature.", "known_errors": "Against 10 measured activation energies of H₂'s reaction with dangling bonds and of the H's loss, with zero-point terms, HSE06 was 0.35 eV off on average (16% of their size). That missed our marks, but beat predicting no change between like cases. The others' mean misses were: HISS 0.36 eV (17%), r²SCAN 0.39 eV (18%). At the Si and Ge of a channel, its barriers counted from H₂ in the gas were on average 0.33 eV too low (21%), and its energies to free an H atom 0.48 eV too high (18%). Some of the measured barriers count from H₂ dissolved in the oxide, which could move that first error by 0.1 eV (6%) either way. Those are all in Si, SiGe, SiC or SiO₂, and no other material's, passivant's or step's energy was checked. This stack's HSE06 barrier for holes from Ge into amorphous Al₂O₃, as a mean over its interfaces, is 0.90 eV (28%) under one laboratory's measurement. In 162 cases drawn at random, a wider search from another seed found a top over 0.1 eV lower in r²SCAN for 11, by up to 1.05 eV (65% of its barrier). In 124 cases, VASP's r²SCAN barrier on the same structures differed by 0.01 eV on average (0.9%). A site alone was relaxed once from the clean stack's structure, with no search for lower forms. ", "notes": ["In HSE06 and r²SCAN H244 starts on Ge1 alone, and not midway in a bond.", "In r²SCAN another route's end, with the products placed otherwise, lies 0.16 eV under this one's, so the barrier from there is that much higher.", "The two paths differ in whether Ge1–Ge10 changes, so some of the functionals' spread may come from that."], "conventions": "The reaction energy is the end's less the start's. Each is this route's own local minimum, with the reactants or the products side by side, and their lowest form can lie well under it. Atoms keep their numbers in the clean stack, but for added ones and the site's own H, which follow those, and z runs across the layers. Each near atom is given in one periodic image, so a bond may cross the cell's edge. An IAO charge is an atom's charge in our DFT code's intrinsic atomic orbitals. This thin cell's gap is wider than the bulk's, so it can hold a carrier on atoms that it would leave in a thick layer.", "bonds_in_HSE06": {"broken": ["Ge1–H244", "Ge6–H243"], "formed": ["Ge1–Ge10", "H243–H244"]}, "barrier_eV": {"HSE06": 0.65, "HISS": 0.84, "r²SCAN": 0.54}, "reverse_barrier_eV": {"HSE06": 1.18, "HISS": 1.26, "r²SCAN": 1.1}, "reaction_energy_eV": {"HSE06": -0.53, "HISS": -0.42, "r²SCAN": -0.56}, "eV over the neutral dangling bond alone, H₂ in the gas and an electron at the conduction edge of Ge": {"start": {"HSE06": 0.48, "HISS": 0.32, "r²SCAN": 0.66}, "top": {"HSE06": 1.13, "HISS": 1.16, "r²SCAN": 1.2}, "end": {"HSE06": -0.05, "HISS": -0.1, "r²SCAN": 0.11}}, "agreement_of_the_functionals": {"spread_of_the_barrier": "0.30 eV, or 46% of HSE06's barrier", "all_give_the_reaction_energy_one_sign": true}, "paths": {"HSE06": {"distance_along_it_angstrom": [0.0, 0.7, 1.4, 2.45, 3.64, 4.49, 5.37], "uncorrected_energy_eV": [0.0, 0.19, 0.65, 0.02, -0.18, -0.4, -0.51], "lengths_angstrom": {"Ge1–Ge10": [2.86, 2.8, 2.7, 2.51, 2.49, 2.49, 2.5], "Ge1–H244": [1.54, 1.54, 1.73, 2.36, 2.55, 2.62, 2.74], "Ge6–H243": [1.52, 1.52, 1.67, 2.1, 2.37, 2.76, 3.14], "H243–H244": [2.34, 1.77, 1.04, 0.75, 0.75, 0.74, 0.74]}}, "r²SCAN": {"distance_along_it_angstrom": [0.0, 0.67, 1.37, 2.38, 3.38, 4.27, 5.33], "uncorrected_energy_eV": [0.0, 0.17, 0.54, 0.02, -0.14, -0.36, -0.54], "lengths_angstrom": {"Ge1–H244": [1.54, 1.54, 1.71, 2.36, 2.52, 2.61, 2.75], "Ge6–H243": [1.52, 1.51, 1.65, 2.07, 2.31, 2.7, 3.16], "H243–H244": [2.38, 1.8, 1.07, 0.76, 0.75, 0.74, 0.74]}}}, "hydrogen's_vibrations_in_r²SCAN": {"moving_atoms_with_all_others_held": ["H243", "H244"], "harmonic_modes_per_cm": {"start": [524, 613, 778, 928, 2091, 2148], "top": ["339i", 603, 924, 1019, 1145, 1609], "end": [273, 336, 446, 568, 600, 4371]}, "zero_point_energy_to_add_eV": {"barrier": {"H": -0.11, "D": -0.078}, "reverse_barrier": {"H": -0.08, "D": -0.057}, "reaction_energy": {"H": -0.03, "D": -0.021}}}, "rates": {"about": "Estimates as (kT/h) exp(−barrier/kT), with any zero-point term above, and with no entropy or tunnelling. They are for atoms that already lie as at that end, so the supply of a reactant isn't in them. A barrier under 0.15 eV has none, nor has a path with no top between its ends, or an end that is held or that lies over a dip. The isotope ratio is from the harmonic partition functions of the modes above. An error of 0.1 eV is a factor of 18 at 125 °C, and of 6 at 400 °C.", "forward at 125 °C": {"log10_per_second": {"HSE06": 6.1, "HISS": 3.7, "r²SCAN": 7.5}, "spread_in_decades": 3.8, "rate_over_that_with_D_for_every_moving_H": 2.9}, "forward at 400 °C": {"log10_per_second": {"HSE06": 9.1, "HISS": 7.7, "r²SCAN": 9.9}, "spread_in_decades": 2.2, "rate_over_that_with_D_for_every_moving_H": 2.0}, "reverse at 125 °C": {"log10_per_second": {"HSE06": -1.0, "HISS": -2.0, "r²SCAN": 0.0}, "spread_in_decades": 2.0, "rate_over_that_with_D_for_every_moving_H": 3.4}, "reverse at 400 °C": {"log10_per_second": {"HSE06": 4.9, "HISS": 4.3, "r²SCAN": 5.5}, "spread_in_decades": 1.2, "rate_over_that_with_D_for_every_moving_H": 2.5}}, "electrons_in_HSE06": {"gap of Ge, eV": 0.67, "start": {"iao_charges": {"H243": 0.02, "H244": -0.13, "Ge6": 0.08, "Ge1": 0.86, "Ge9": -0.04}}, "top": {"iao_charges": {"H243": 0.05, "H244": -0.1, "Ge6": 0.0, "Ge1": 0.82, "Ge9": -0.06}, "localised orbitals over the valence edge of Ge": [{"eV": 0.06, "spin": "both", "filling": 1.0, "largest_shares": {"Ge9": 0.1, "Ge6": 0.09, "Ge10": 0.09, "Ge1": 0.04}}]}, "end": {"iao_charges": {"H243": 0.02, "H244": 0.0, "Ge6": 0.02, "Ge1": 0.83, "Ge9": -0.03}, "localised orbitals over the valence edge of Ge": [{"eV": -0.3, "spin": "both", "filling": 1.0, "largest_shares": {"Ge6": 0.28, "Ge16": 0.1, "Ge9": 0.06, "Ge24": 0.05}}]}}, "ends_in_HSE06": {"start": [{"atom": "H243", "bonds_angstrom": {"Ge6": 1.518}}, {"atom": "H244", "bonds_angstrom": {"Ge1": 1.539}}, {"atom": "Ge6", "bonds_angstrom": {"H243": 1.518, "Ge16": 2.413, "Ge9": 2.452, "Ge3": 2.484}, "bond_angles_degrees": [101.1, 105.3, 109.0, 111.0, 113.2, 116.4]}, {"atom": "Ge1", "bonds_angstrom": {"H244": 1.539, "O111": 1.775, "O108": 1.931, "Ge9": 2.492}, "bond_angles_degrees": [86.0, 89.2, 95.9, 103.1, 116.8, 140.2]}, {"atom": "Ge9", "bonds_angstrom": {"Ge17": 2.44, "Ge6": 2.452, "Ge22": 2.461, "Ge1": 2.492}, "bond_angles_degrees": [92.3, 100.1, 107.7, 111.6, 119.9, 122.0]}], "end": [{"atom": "H243", "bonds_angstrom": {"H244": 0.744}}, {"atom": "H244", "bonds_angstrom": {"H243": 0.744}}, {"atom": "Ge6", "bonds_angstrom": {"Ge16": 2.514, "Ge9": 2.523, "Ge3": 2.548}, "bond_angles_degrees": [87.6, 93.0, 96.0]}, {"atom": "Ge1", "bonds_angstrom": {"O111": 1.757, "O108": 1.928, "Ge10": 2.503, "Ge9": 2.511}, "bond_angles_degrees": [97.4, 98.7, 106.6, 113.2, 119.1, 121.7]}, {"atom": "Ge9", "bonds_angstrom": {"Ge17": 2.458, "Ge22": 2.509, "Ge1": 2.511, "Ge6": 2.523}, "bond_angles_degrees": [98.2, 104.7, 105.8, 111.8, 113.3, 121.0]}]}, "near_atoms_in_HSE06_angstrom": {"start": {"H244": [0.18, 0.1, -0.17], "H243": [-1.64, 1.57, -0.01], "Ge1": [1.22, -0.66, 0.67], "O224": [-0.79, -1.25, -1.88], "O137": [0.37, 1.81, -1.58], "Al197": [-0.44, 0.45, -2.36], "O111": [1.34, -2.06, -0.41], "Ge6": [-1.12, 1.93, 1.37], "O108": [2.59, 0.52, 0.0], "Ge9": [-0.07, 0.13, 2.65], "Al183": [2.05, 1.07, -1.71], "O149": [1.4, -0.26, -2.61], "Al176": [-2.56, -1.12, -1.56], "O115": [-3.12, -0.8, 0.09], "Al191": [0.81, -1.94, -2.5], "O219": [-2.25, 0.66, -2.27], "Al159": [0.82, -3.71, -0.31], "Ge3": [0.71, 3.62, 1.32], "O118": [-0.9, -3.93, 0.0], "O113": [1.18, 3.94, -0.33], "Ge2": [4.02, 1.28, 0.97], "Ge10": [2.79, -2.44, 2.26], "O127": [-2.72, -3.01, -1.72], "Ge22": [-1.46, -1.4, 3.99], "Ge17": [1.45, 1.42, 4.05], "Ge5": [-4.26, -1.5, 1.19], "Ge16": [-2.9, 2.96, 2.63], "Ge14": [-2.94, -2.85, 2.69], "Ge8": [-1.82, -4.57, 1.38], "Ge24": [-1.53, 4.31, 4.14]}, "top, those over 0.1 Å from the start": {"H244": [0.0, 0.0, 0.0], "H243": [-0.74, 0.71, 0.12], "Ge1": [1.31, -0.76, 0.83], "Ge6": [-1.15, 1.88, 1.25], "Ge9": [-0.09, 0.24, 2.75]}, "end, those over 0.1 Å from the start": {"H244": [-0.92, -1.76, 0.66], "H243": [-1.49, -1.31, 0.82], "Ge1": [1.66, -0.94, 1.09], "O137": [0.4, 1.72, -1.45], "O111": [1.22, -2.0, -0.24], "Ge6": [-1.25, 1.82, 0.83], "O108": [2.6, 0.41, 0.09], "Ge9": [-0.09, 0.26, 2.44], "Al183": [2.08, 0.99, -1.64], "O115": [-3.34, -0.71, -0.04], "Ge3": [0.61, 3.51, 1.3], "Ge10": [2.96, -2.61, 2.42], "Ge22": [-1.4, -1.32, 3.88], "Ge16": [-2.79, 2.85, 2.53]}}, "other_routes_in_r²SCAN": ["Its top lies 0.13 eV over the given one's.", "Its top lies 0.13 eV over the given one's."], "run_times": ["r²SCAN relaxation in our DFT code (242 atoms): 102 s on 16 vCPUs (AMD EPYC).", "r²SCAN single point with a search for lower states in our DFT code, 5 runs (241 to 243 atoms): 150 to 689 s each on 16 vCPUs (AMD EPYC, Intel Xeon, Intel Xeon 6975P-C).", "sketches of the reaction's routes from a model of springs: 5 s on 2 vCPUs (AMD EPYC).", "searches for saddles and their ends with a learned potential, and not DFT (243 atoms): 41 s on one shared H100.", "r²SCAN single point in our DFT code, 3 runs (243 atoms): 114 to 138 s each on 16 vCPUs (Intel Xeon).", "r²SCAN relaxation of a reaction's end in our DFT code, 7 runs (241 to 243 atoms): 137 to 558 s each on 16 vCPUs (AMD EPYC, Intel Xeon).", "r²SCAN elastic band in our DFT code, 3 runs (243 atoms): 925 to 2,326 s each on 32 vCPUs (AMD EPYC, AMD EPYC 9755, Intel Xeon).", "HSE06 relaxation in our DFT code (242 atoms): 231 s on 32 vCPUs (AMD EPYC).", "HSE06 single point with a search for lower states in our DFT code, 2 runs (241 to 242 atoms): 51 to 53 s each on one H100.", "HSE06 relaxation of a reaction's end in our DFT code, 2 runs (243 atoms): 295 to 468 s each on 32 vCPUs (AMD EPYC, Intel Xeon).", "HSE06 elastic band in our DFT code (243 atoms): 3,625 s on 32 vCPUs (Intel Xeon).", "HSE06 single point with a search for lower states in our DFT code, 3 runs (243 atoms): 932 to 1,796 s each on 32 vCPUs (AMD EPYC, Intel Xeon).", "HSE06 relaxation of a reaction's end in our DFT code (241 atoms): 34 s on one H100.", "HISS single point with a search for lower states in our DFT code, 3 runs (243 atoms): 980 to 3,008 s each on 32 vCPUs (AMD EPYC, Intel Xeon).", "HISS single point with a search for lower states in our DFT code (242 atoms): 83 s on one H200.", "HISS single point with a search for lower states in our DFT code (241 atoms): 76 s on one H100.", "r²SCAN displacements of hydrogen in our DFT code, 3 runs (243 atoms): 627 to 909 s each on 16 vCPUs (AMD EPYC, Intel Xeon)."]}